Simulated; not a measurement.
{"formula": "Ag2Ga2TeSe3", "space_group": "C2", "property": "quasiparticle band gap", "method": {"name": "G₀W₀ from r²SCAN with the DFT code's correction for the incomplete basis, without phonons or spin–orbit coupling, but for the values that name the coupling", "program": "The DFT code, with the basis correction from", "known_error": "In our tests on 29 compounds of Ag, G₀W₀ from r²SCAN with the basis correction and the self-energy's diagonal alone missed 16 measured band gaps by 0.2 eV on average (by 7% in the median) and by 0.4 at worst, and was too wide in 4 and too narrow in 12. It lay from 0.27 eV below to 0.70 eV above the 13 measured optical gaps, which excitons can lower, and differed from them by 9% in the median. Spin–orbit coupling was included in those tests."}, "notes": ["For the gap with spin–orbit coupling, each band edge is moved as the coupling moves it in r²SCAN."], "structure": {"cell": {"a": 12.629, "b": 6.01, "c": 6.144, "beta": 117.71}, "sites": [["Ag", "4c", 0.1343, 0, 0.8754], ["Ga", "4c", 0.1276, 0.4748, 0.3867], ["Te", "2a", 0, 0.7146, 0], ["Se", "2b", 0, 0.2561, 0.5], ["Se", "4c", 0.251, 0.2306, 0.286]], "relaxed_in": "r²SCAN+rVV10", "starting_structure": "a calculated one from the Materials Project"}, "values": {"band_gap_eV": 1.59, "gap_type": "direct", "valence_top_at": "Γ", "conduction_bottom_at": "Γ", "least_direct_gap_eV": 1.59, "numerical_error_eV": 0.25, "quasiparticle_weight_at_valence_top": 0.76, "quasiparticle_weight_at_conduction_bottom": 0.79, "gap_between_the_same_states_in_r²SCAN_eV": 0.85, "gap_between_the_same_states_with_bare_exchange_eV": 6.9, "band_gap_with_spin_orbit_eV": 1.53, "least_direct_gap_with_spin_orbit_eV": 1.53}, "ground_state": {"method": "r²SCAN+rVV10", "program": "dft", "energy_above_hull_meV_per_atom": 12, "band_gap_eV": 0.82, "band_gap_with_spin_orbit_eV": 0.75, "magnetic_order": "none"}, "notes_on_the_results": {"notes": ["G₀W₀ starts from r²SCAN without rVV10, whose gap on this structure is 0.85 eV.", "On 64 k-points, with the screening and the empty bands cut off at 100 eV, G₀W₀'s gap is an unconverged 1.34 eV between the final edge states. Extrapolating the mesh, from 27 and 64 points, changes that by +0.05 eV. The DFT code's own correction for the incomplete basis, taken from two further runs on that finer mesh, one without it and one with it and with the program's own choice of bands and screening cutoff, changes it by +0.20 eV. The numerical error is about ±0.25 eV, mostly from the basis. The basis's share of that error isn't measured for this crystal, but is taken as 40% of the correction, and at least 0.25 eV.", "The compact d levels of Ag converge very slowly with the basis in GW, so where they form a band edge, the gap rests on the DFT code's correction for that basis, and may be off by a few tenths of an eV.", "As is usual, this G₀W₀ takes only the self-energy's diagonal, and linearises the quasiparticle equation. The weights Z are from the runs without the basis correction.", "The DFT code gives the quasiparticle levels and their correction for the basis, and our own scripts extrapolate them in k-points and interpolate them onto a denser mesh of k-points."]}, "run_times": {"this_property": ["G₀W₀@r²SCAN quasiparticle energies with their ground state, 2 runs (8 atoms, 533 bands, 100 eV screening cutoff): 23 s (3×3×3 k-mesh) and 76 s (4×4×4 k-mesh) on 16 vCPUs (AMD EPYC).", "r²SCAN+rVV10 single point with band energies, 2 runs (8 atoms, 120 k-points): 24 s (bands at 1 k-point) and 30 s (bands at 27 k-points) on 4 vCPUs (AMD EPYC).", "G₀W₀@r²SCAN quasiparticle energies without the basis correction, with their ground state (8 atoms, 4×4×4 k-mesh, 533 bands, 100 eV screening cutoff): 3.6 min on 4 vCPUs (Intel Xeon).", "G₀W₀@r²SCAN quasiparticle energies with the basis correction, with their ground state (8 atoms, 4×4×4 k-mesh, 341 bands, 100 eV screening cutoff): 2.5 min on 4 vCPUs (Intel Xeon).", "r²SCAN single point, 2 runs (8 atoms): 11 s (48 k-points) and 19 s (200 k-points) on 4 vCPUs.", "r²SCAN single point with band energies, 3 runs (8 atoms, 120 k-points): from 8 s (bands at 5 k-points) to 81 s (bands at 194 k-points) on 4 vCPUs, summing to 1.8 min.", "r²SCAN+SOC single point with band energies (8 atoms, 75 k-points, with a search for the band edges over many further k-points): 31 s on 16 vCPUs (AMD EPYC).", "Together these used 72 vCPU-minutes."]}}